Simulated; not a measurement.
{"formula": "HfFeRhGa", "space_group": "F-43m", "property": "magnetic moments under pressure", "method": {"name": "r²SCAN, from cells of slightly less and more volume with the shape and atoms relaxed, at 0 K", "program": "dft", "known_error": "In our tests of r²SCAN on three strongly magnetic metals, the net moment's fall with pressure was within 12% of the measured one in two of them, but three times too small in YFe₂, and in 29 crystals whose d ln m/d ln V was 1 or more, another meta-GGA found no magnetic order in half, and typically differed by a factor of two in the rest."}, "notes": ["The values leave out spin–orbit coupling.", "The remaining notes are on the crystal's structure and ground state.", "r²SCAN puts the magnetic metals Cr, Fe and Co too low in energy beside many of their compounds, so one that has been made can seem unstable, most of all where that element is among its competing phases.", "r²SCAN can give a metal moments that are too large, or that the real one lacks, and can choose the wrong order."], "values": {"log_moment_slope_with_log_volume": 6.01, "hydrostatic_bulk_modulus_GPa": 173}, "structure": {"cell": {"a": 6.139}, "sites": [["Hf", "4a", 0, 0, 0], ["Fe", "4c", 0.25, 0.25, 0.25], ["Rh", "4d", 0.75, 0.75, 0.75], ["Ga", "4b", 0.5, 0.5, 0.5]], "relaxed_in": "r²SCAN", "starting_structure": "a calculated one from the Open Quantum Materials Database"}, "ground_state": {"method": "r²SCAN", "program": "dft", "energy_above_hull_meV_per_atom": 107, "magnetic_order": "antiferromagnetic"}, "notes_on_the_results": {"notes": ["With 2% less and more volume (steps of 0.02 in ln V), and the shape and atoms relaxed, in the same magnetic order, the pressure changes by +3.63 and −3.29 GPa, which is a bulk modulus of 173 GPa.", "The integral of the spin density's size, which is 0.35 μB per atom, changes by −12.29% when squeezed and by +11.75% when stretched, so d ln m/d ln V is 6.01."]}, "run_times": {"this_property": ["r²SCAN relaxation in a fixed cell, 5 runs (8 atoms, 864 k-points, spin-polarised): from 13 s (1 step) to 37 s (3 steps) on 16 vCPUs, summing to 2.3 min."]}}